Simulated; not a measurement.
{"formula": "ScV2O6", "space_group": "Cm", "property": "dielectric response", "method": {"name": "r²SCAN+U (U = 1 eV on V) finite displacements for the vibrations and the Born charges, by forces and Berry phases, and HSE06 perturbation theory for the electronic permittivity, at 0 K, in its magnetic order", "program": "dft", "known_error": "In our tests of this method on magnetic insulators in which HSE06 gave a value, most of them with a U, the electronic permittivity was typically 5% from the measured one (12 crystals, whose mean errors reached 10%), and the static one typically 7% (15, many measured at room temperature, whose mean errors reached 21%)."}, "notes": ["Perturbation theory here doesn't take r²SCAN with spin, so the electronic permittivity is HSE06's, on the same structure.", "The indices and the reflectance, at normal incidence, hold well below the gap and above the vibrations, and the polarisability is by Clausius and Mossotti's relation. A single permittivity is a mean over directions, and the single index and the reflectance follow from the mean electronic permittivity. The principal indices are listed lowest first, and the birefringence is their spread.", "Tensors have x along a and y in the plane of a and b, and a Born tensor is that of the atom at its site's listed position, with a row for each direction of the field. An element's sites are numbered in the structure's order.", "The listed frequencies are harmonic, at Γ and transverse, with each degenerate set given once. Stability away from Γ wasn't calculated.", "The static permittivity is for a cell that keeps its shape, so it leaves out any part from a piezoelectric strain.", "The remaining notes are on the crystal's structure and ground state.", "r²SCAN+U can choose the wrong magnetic order, or give one to a crystal that really has none.", "A U can give moments to a compound with one d electron that really has none, as it does the metal SrVO₃, and VO₂, whose ions really pair."], "caution": "Some of these results are doubtful; see the notes after them.", "structure": {"cell": {"a": 10.081, "b": 3.49, "c": 6.942, "beta": 100.02}, "sites": [["Sc", "2a", 0, 0, 0], ["V", "2a", 0.2388, 0, 0.6653], ["V", "2a", 0.7427, 0, 0.3027], ["O", "2a", 0.0961, 0, 0.7479], ["O", "2a", 0.196, 0, 0.3746], ["O", "2a", 0.3691, 0, 0.8595], ["O", "2a", 0.6008, 0, 0.0916], ["O", "2a", 0.7717, 0, 0.5945], ["O", "2a", 0.8867, 0, 0.2185]], "relaxed_in": "r²SCAN+U (U = 1 eV on V)", "starting_structure": "a calculated one from the Alexandria database"}, "values": {"static_permittivity": 15.5, "electronic_permittivity": 4.1, "ionic_permittivity": 11.4, "refractive_index": 2.02, "principal_refractive_indices": [1.965, 2.031, 2.076], "birefringence": 0.111, "reflectance_below_the_gap": 0.115, "electronic_polarisability_Å3_per_formula_unit": 14.6, "static_permittivity_tensor": [[11.8, 0, 1.5], [0, 21.7, 0], [1.5, 0, 12.9]], "electronic_permittivity_tensor": [[3.86, 0, -0.01], [0, 4.31, 0], [-0.01, 0, 4.12]], "born_charges_e": [{"site": "Sc", "mean": 4.76, "tensor": [[5.01, 0, -1.37], [0, 4.6, 0], [0.1, 0, 4.68]]}, {"site": "V1", "mean": 4.68, "tensor": [[3.68, 0, 0.51], [0, 6.07, 0], [0.17, 0, 4.29]]}, {"site": "V2", "mean": 3.71, "tensor": [[3.71, 0, 0.14], [0, 3.92, 0], [-0.56, 0, 3.51]]}, {"site": "O1", "mean": -1.82, "tensor": [[-3.18, 0, 1.56], [0, -0.7, 0], [1.52, 0, -1.58]]}, {"site": "O2", "mean": -2.05, "tensor": [[-0.61, 0, -0.13], [0, -3.47, 0], [0.01, 0, -2.07]]}, {"site": "O3", "mean": -2.28, "tensor": [[-2.18, 0, -1.35], [0, -1.95, 0], [-1.88, 0, -2.71]]}, {"site": "O4", "mean": -2.47, "tensor": [[-2.24, 0, -1.03], [0, -2.75, 0], [-1.27, 0, -2.42]]}, {"site": "O5", "mean": -2.39, "tensor": [[-0.44, 0, -0.01], [0, -4.91, 0], [0.22, 0, -1.84]]}, {"site": "O6", "mean": -2.14, "tensor": [[-3.75, 0, 1.67], [0, -0.81, 0], [1.69, 0, -1.86]]}], "infrared_active_frequencies_cm-1": [118, 129, 167, 184, 216, 223, 232, 261, 270, 275, 280, 352, 364, 423, 435, 439, 544, 564, 582, 642, 743, 794, 902, 976], "permittivity_that_each_adds": [0.27, 1.05, 1.55, 0.7, 0.51, 1.28, 0.45, 1.06, 0.31, 0.22, 0.21, 0.44, 0.47, 0.05, 0.0, 0.4, 0.0, 0.54, 1.08, 0.24, 0.0, 0.11, 0.44, 0.0], "other_optical_frequencies_cm-1": [], "highest_polar_longitudinal_frequency_cm-1": 1065}, "ground_state": {"method": "r²SCAN+U", "program": "dft", "energy_above_hull_meV_per_atom": 54, "magnetic_order": "ferromagnetic", "kind_of_order_is_decided_in_this_method": false}, "notes_on_the_results": {"notes": ["Of the 11.4 that the ions add to the mean permittivity, 1.55 comes from the vibration at 167 cm⁻¹ (kinetic energy 51% O and 45% V), 1.28 from that at 223 cm⁻¹ (50% O and 44% Sc) and 1.08 from that at 582 cm⁻¹ (80% O and 20% V). The lowest vibration that adds 0.1 or more is at 118 cm⁻¹ (70% O and 27% V), and adds 0.27. The polar vibrations' mean frequency, weighted by what each adds and taken over inverse squares, is 216 cm⁻¹.", "The lowest optical vibration's kinetic energy is 70% O and 27% V, and the highest one's 81% O and 19% V.", "Where the gap without exact exchange is narrow or closed, as it is here, HSE06's electronic permittivity can be far off.", "For comparison, the crystal was relaxed again and calculated wholly in PBEsol, with a U of 2.4 eV on V. Its volume there is 1.4% larger. That gives a mean electronic permittivity of 5.22 and a static one of 16.9, with the lowest vibration at 94 cm⁻¹. That relaxation, and any run in PBEsol with phonons or Berry phases, count in this record's times, but not in its values.", "The remaining notes are on the crystal's structure and ground state.", "The magnetic order is undecided, since the lowest states are too close to rank with confidence."]}, "run_times": {"this_property": ["r²SCAN+U finite-difference Γ-point phonons with their ground state (9 atoms, 384 k-points, spin-polarised): 14 min on 16 vCPUs (AMD EPYC).", "r²SCAN+U single point with Berry-phase polarisation, 37 runs (9 atoms, 726 k-points, spin-polarised): 44 s to 1.9 min each on 16 vCPUs (AMD EPYC), summing to 49 min.", "HSE06 single point (9 atoms, 80 k-points, spin-polarised): 31 min on 16 vCPUs (Intel Xeon).", "HSE06 DFPT permittivity and Born charges with their ground state (9 atoms, 80 k-points, spin-polarised): 3.9 h on 32 vCPUs (AMD EPYC).", "PBEsol+U single point, 5 runs (9 atoms, spin-polarised): from 8 s (48 k-points, light settings) to 34 s (384 k-points) on 4 vCPUs, summing to 97 s.", "PBEsol+U search for the lowest filling of the orbitals, 2 runs (9 atoms, 30 k-points, spin-polarised, light settings): 4 to 7 s each on 4 vCPUs.", "PBEsol+U relaxation (9 atoms, 162 k-points, spin-polarised, 11 steps): 46 s on 16 vCPUs (AMD EPYC).", "PBEsol+U single point with band energies (9 atoms, 384 k-points, bands at 264 k-points, spin-polarised): 24 s on 16 vCPUs (AMD EPYC).", "PBEsol+U single point with band energies (9 atoms, 384 k-points, bands at 15 k-points, spin-polarised): 56 s on 4 vCPUs (Intel Xeon).", "PBEsol+U DFPT Γ-point phonons, permittivity and Born charges with their ground state (9 atoms, 384 k-points, 384-point k-mesh for the field's response in a reduced basis, spin-polarised): 9.7 min on 16 vCPUs (AMD EPYC).", "Together these used 153 vCPU-hours."]}}